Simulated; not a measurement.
{"material": "amorphous AlN on InAs", "family": "amorphous insulators on silicon, germanium and other cubic channels", "design": {"channel": "InAs", "host": "Al", "guest": "Al", "share": 0.4, "nitrogen": 1}, "what": "band alignment of amorphous AlN and InAs(001), as the mean of 10 stacks", "method": "A stack is periodic, with two abrupt interfaces on InAs(001), and has no native oxide, interlayer or hydrogen. No fixed charge is added. Both of the channel's faces end in In. The insulator has just enough extra anions to take the electrons of the faces' cut bonds. The insulator was melted and quenched between the faces by the learned potential PET-MAD, with every mass set to 25 u, under restraints that keep the channel whole, its back bonds free of anions, the anions apart and the film unpolarised. Then r²SCAN relaxed it for up to about eight steps at one k-point, with the channel's inner planes held, and lined up the two sides by the potentials at their atoms. The insulator's edges are medians over 6 cells of the glass alone, which PET-MAD quenched and r²SCAN relaxed. They are from PBE0 with 1/ε∞ of exact exchange, in one snapshot of PET-MAD's zero-point and 300 K vibrations. The channel's edges are HSE06's at r²SCAN's lattice, with the valence edge raised as spin–orbit coupling raises r²SCAN's. The code is our DFT code, but for the channel's lattice and spin–orbit shift and the glass's ε∞, which are VASP's. VASP is version 6.6.1, in our patched build r9 for the channel, and our patched build r10 for the permittivity. Stacks and cells of the glass are tested by their structures, with limits of our own, and those that fail are left out of the means. A stack fails if no chain of bonds leads through its insulator, if it holds a molecule of N₂, or if it partly crystallised. A cell of the glass fails for either of the last two reasons, and also counts as partly crystallised if neighbouring cations' bond-order vectors q₆ overlap by over 0.5 on average. One with a bond between two anions is also run in r²SCAN on 2×2×2 k-points, and fails unless it has a gap of at least 0.5 eV there. Any that fail several tests are counted under only one. The method's own check against measurements was made without these tests. PET-MAD gives forces in two ways, as the gradient of its energy and by a quicker direct prediction, which needn't agree with it. The glass alone was quenched with the gradient. The stacks, and the glasses in the method's own check against measurements, were quenched with the direct forces. On average, the middles of the stacks' films are 97% as dense as the glass. In 1 of the 10 stacks that count, the film has a bond between two anions. The optical permittivity is from r²SCAN in VASP.", "check_against_measurements": {"summary": "This method failed its check, against internal photoemission from one group on 12 channels and photoemission from seven groups on silicon. Between channels, a change in the insulator's conduction edge over the channel's valence edge was 0.68 eV off (root mean square), where 0.5 was allowed and predicting no change gives 0.70. A change of insulator was 0.69 eV off for electrons, against 0.64, and 0.87 for holes, against 0.92. Without silica, both were about twice as far off as predicting no change. Against internal photoemission, the conduction edges of insulators other than silica lay 0.5 eV too low on silicon, on average, and 0.5 eV too high on germanium. Barriers for holes were 0.7 eV too high on average, and Al₂O₃'s and HfO₂'s on silicon 0.9 to 2.3 eV too high. Nine of the alloy channels weren't compared, SiGe among them. The channel's gap, which the barrier for electrons subtracts, is unchecked, as are the density, the permittivity and the bonds.", "properties": {}}, "caveats": ["The potential feels no long-range field, and it sets where the ions near the interface end up, and so the interface's dipole. Melting eight pairs again in r²SCAN moved their mean barriers by up to 0.7 eV, and the standard errors leave that out.", "A stack has a gap if r²SCAN gives it over 0.3 eV at its one k-point. The others are averaged in, and the mean is unsound if they are the majority.", "By our own rule, a cell is partly crystallised if its cations' strongest Bragg peak is over half a perfect crystal's. Glassy ones have 0.15 to 0.4 of it, and some lie between.", "The hybrid's gaps of these glasses can miss those of real films by about 2 eV either way. Silica's is 9.9 eV against a measured 8.9 (Afanas'ev and Stesmans, 2000)."], "percent_of_stacks_with_a_gap": 70.0, "channel_gap_ev": 0.236, "values": {"electron_barrier_ev": 2.448, "hole_barrier_ev": 1.02, "insulator_gap_ev": 3.704, "density_g_cm3": 2.978, "optical_permittivity": 4.407}, "standard_errors_of_sampling": {"electron_barrier_ev": 0.153, "hole_barrier_ev": 0.126, "insulator_gap_ev": 0.093, "density_g_cm3": 0.036, "optical_permittivity": 0.029}, "standard_deviation_between_stacks_ev": 0.396, "with_the_glass_edges_from": {"r2scan": {"electron_barrier_ev": 2.232, "hole_barrier_ev": 0.191}, "hse06": {"electron_barrier_ev": 2.307, "hole_barrier_ev": 0.85}, "dielectric_dependent_pbe0_at_rest": {"electron_barrier_ev": 2.58, "hole_barrier_ev": 1.109}}, "tests_of_the_structures": {"stacks": {"calculated": 10, "passed": 10}, "cells_of_the_glass": {"calculated": 6, "passed": 6}}, "definitions": "The barrier for holes is the channel's valence edge less the insulator's, and that for electrons is the insulator's conduction edge less the channel's. By our own rule, the glass's valence edge passes over one filled level for every 20 anions, which in oxides usually puts it 0.2 to 0.7 eV under the highest, and with nitrogen can put it further. Its conduction edge passes over up to as many empty levels that are spread over fewer than ten atoms.", "run_times": ["r²SCAN and HSE06 on the channel's crystal in our DFT code (8 atoms): 52 s on 16 vCPUs (AMD EPYC).", "melt and quench of the insulator on the channel with PET-MAD, 10 runs (314 atoms): 1,014 to 2,041 s each on 16 vCPUs (AMD EPYC, Intel Xeon).", "r²SCAN relaxation of the stack in our DFT code, 10 runs (314 atoms): 336 to 679 s each on 16 vCPUs (AMD EPYC, Intel Xeon).", "melt, quench and vibrations of the glass with PET-MAD, on its energy's gradient, 6 runs (142 atoms): 4,654 to 4,740 s each on 4 vCPUs (AMD EPYC).", "r²SCAN relaxation of the glass in our DFT code, 6 runs (142 atoms): 60 to 143 s each on 16 vCPUs (AMD EPYC, Intel Xeon).", "levels of the glass in our DFT code, once with HSE06 and twice with dielectric-dependent PBE0, 6 runs (142 atoms): 159 to 272 s each on 16 vCPUs (AMD EPYC, Intel Xeon)."]}